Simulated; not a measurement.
{"material": "amorphous Zn₆₆Sn₃₄ oxide", "family": "amorphous oxide semiconductors", "design": {"base": "Zn", "second": "Sn", "second_percent": 34, "third": null, "third_percent": 0, "fourth": null, "fourth_percent": 0}, "nominal_atomic_percent": {"O": 57.26, "Sn": 14.53, "Zn": 28.21}, "method": "One cell of this glass, which learned potentials quenched from the melt and DFT then relaxed. One cell's values scatter about the glass's. Springs kept the hot anions from pairing. So fast a quench leaves more disorder than a real glass has, and the composition may really crystallise or unmix. VASP then calculated the cells in r²SCAN+rVV10 at one k-point, without spin. A cell counts as relaxed if no force is over 0.15 eV/Å. A learned potential proposes how the ions follow a strain or a field, and directions in which it slides are pinned. That can leave one cell's modulus a fifth too high. The moduli are Voigt's averages, an upper bound. Neighbours are counted within 1.32 times the cation's usual distance to its three nearest anions, and their means are over the cations. The mean bond length averages each kind of bond's median. The formation energy is from the elements' crystals and molecules, whose runs had their own cutoff and k-meshes, with no correction. The electrons' responses are plain r²SCAN's. ε∞ is from our DFT code, by perturbation theory on a 3×3×3 mesh, with the cells as VASP had relaxed them. The ions' part of κ is VASP's, with Born charges from a finite field at one k-point. The spectrum is VASP's, of independent electrons on a 3×3×3 mesh, with the empty bands raised by HSE06's shift. Tauc's line is fitted where α is 30,000 to 200,000 per cm, and no gap is given where it ends well below the cells' lowest transitions. The index is at 633 nm, from our DFT code's ε∞, with that spectrum's dispersion.", "check_against_measurements": {"summary": "Against measurements on dense films and bulk glasses of oxides and oxynitrides, this method's mean error, and its root-mean-square error in a change, were: density 1% low and 5% (45 cases); Young's modulus 18% low and 21% (29 cases); index 1% high and 3% (34 cases); dielectric constant κ 3% low and 37% (76 cases); Tauc gap 13% low and 23% (31 cases, and 1 with no value). Over amorphous materials of all sorts, they were 1% high and 2% for 50 bond lengths, and 1% high and 13% for 53 coordination numbers. No formation energy or thermal conductivity was compared. Those cases had ε∞ from VASP's finite field at one k-point, so the index and κ with our DFT code's ε∞ haven't been compared with measurements.", "properties": {"density": {"bar": "met", "least_change_taken_as_resolved": "12%"}, "Young's modulus": {"bar": "missed, with an error in a change of 21% (23% among films), against a bar of 11% and 64% for predicting no change", "least_change_taken_as_resolved": "26%"}, "refractive index": {"bar": "missed, with an error in a change of 4.1% among films, against a bar of 3.5% and 19% for predicting no change", "least_change_taken_as_resolved": "7%"}, "dielectric constant κ": {"bar": "missed, with an error in a change of 37% (45% among films), against a bar of 15% and 90% for predicting no change", "least_change_taken_as_resolved": "57%"}, "mean bond length": {"bar": "missed, with an error in a change of 2.7% among films, against a bar of 2% and 22% for predicting no change", "least_change_taken_as_resolved": "4%"}, "mean coordination number": {"bar": "missed, with an error in a change of 13% (15% among films), against a bar of 10% and 69% for predicting no change", "least_change_taken_as_resolved": "17%"}}}, "atoms_in_the_cell": {"O": 59, "Sn": 15, "Zn": 29}, "density_g_per_cm3": 6.023, "youngs_modulus_gpa": 115.574, "mean_coordination": 4.75, "mean_bond_length_angstrom": 2.01, "formation_energy_ev_per_atom": -1.649, "static_dielectric_constant": 13.629, "refractive_index": 2.166, "bulk_modulus_gpa": 122.345, "shear_modulus_gpa": 43.043, "electronic_dielectric_constant": 4.365, "hse06_gap_between_levels_at_gamma_ev": 2.111, "failures": [], "structure_from_the_learned_potential": {"cubic_cell_side_angstrom": 10.852, "positions_angstrom": {"O": [[2.694, 5.93, 4.471], [7.53, 8.799, 6.735], [5.635, 4.305, 3.598], [6.5, 6.631, 1.318], [0.548, 2.9, 1.776], [0.106, 7.389, 4.73], [8.48, 3.498, 9.607], [3.545, 6.717, 1.853], [1.147, 5.877, 2.25], [1.489, 7.646, 10.623], [6.372, 3.96, 0.664], [8.873, 7.624, 10.81], [10.586, 3.994, 3.959], [7.078, 10.846, 4.538], [4.524, 5.0, 6.659], [10.547, 8.673, 7.912], [2.509, 9.807, 9.58], [1.896, 3.83, 6.405], [3.722, 9.567, 1.198], [10.812, 0.632, 7.863], [3.022, 1.743, 7.801], [5.145, 1.905, 5.78], [6.966, 6.081, 8.542], [3.776, 1.683, 10.752], [8.406, 8.375, 3.764], [2.982, 4.034, 0.642], [4.152, 0.838, 3.125], [4.714, 7.875, 7.795], [2.103, 7.281, 7.191], [0.897, 1.271, 4.308], [8.842, 3.197, 1.968], [7.551, 9.472, 1.38], [8.092, 9.614, 8.991], [2.518, 8.976, 4.349], [9.275, 5.87, 6.11], [3.014, 3.314, 3.426], [6.516, 1.205, 1.368], [10.693, 9.593, 10.482], [2.443, 10.24, 6.66], [10.151, 3.231, 7.445], [8.86, 1.089, 10.43], [10.142, 10.07, 5.415], [10.601, 6.091, 8.451], [0.118, 5.22, 0.074], [8.795, 5.847, 2.563], [7.237, 3.663, 6.414], [5.833, 8.356, 10.262], [0.722, 8.813, 2.302], [9.466, 0.272, 2.505], [8.068, 0.854, 7.29], [8.765, 2.325, 4.736], [4.929, 9.509, 5.56], [6.685, 6.767, 5.197], [1.658, 0.634, 1.294], [5.261, 0.01, 8.226], [3.574, 6.217, 9.836], [5.541, 8.729, 3.057], [0.912, 2.835, 9.512], [5.272, 3.713, 8.853]], "Sn": [[9.207, 10.032, 7.15], [10.123, 1.988, 3.292], [7.178, 1.678, 5.725], [1.647, 7.389, 3.509], [1.68, 9.582, 0.665], [2.198, 5.855, 0.434], [6.661, 8.762, 4.788], [8.777, 10.002, 10.841], [1.123, 2.365, 7.53], [5.035, 8.015, 1.257], [7.725, 2.528, 0.439], [1.849, 2.386, 0.323], [6.156, 9.129, 8.402], [10.354, 4.698, 1.967], [10.514, 7.565, 9.718]], "Zn": [[7.727, 6.677, 6.884], [8.137, 7.656, 1.928], [4.679, 0.58, 1.257], [3.872, 5.107, 3.098], [3.368, 8.468, 6.23], [4.926, 5.832, 8.429], [3.027, 7.868, 8.936], [4.281, 3.154, 7.264], [10.014, 9.499, 3.538], [2.315, 1.482, 3.071], [9.169, 6.622, 4.36], [9.307, 3.955, 5.806], [4.103, 9.871, 3.721], [3.708, 0.494, 9.229], [7.144, 6.755, 10.304], [10.298, 4.36, 9.236], [9.21, 1.841, 8.593], [1.196, 10.376, 5.2], [7.47, 0.106, 2.662], [7.104, 4.06, 8.353], [1.216, 10.01, 8.147], [4.701, 3.545, 10.643], [4.743, 2.541, 3.927], [0.135, 6.974, 6.68], [5.99, 4.983, 5.405], [1.594, 4.056, 4.488], [6.947, 4.916, 2.282], [4.212, 0.289, 6.53], [2.739, 5.644, 6.443]]}}, "structure_relaxed_by_dft": {"cubic_cell_side_angstrom": 10.84, "positions_angstrom": {"O": [[2.702, 5.929, 4.472], [7.53, 8.793, 6.729], [5.638, 4.291, 3.602], [6.486, 6.616, 1.323], [0.538, 2.897, 1.763], [0.119, 7.37, 4.732], [8.474, 3.513, 9.595], [3.532, 6.715, 1.86], [1.138, 5.876, 2.251], [1.482, 7.638, 10.616], [6.364, 3.957, 0.671], [8.861, 7.593, 10.813], [10.569, 3.992, 3.953], [7.077, 10.83, 4.535], [4.516, 4.989, 6.659], [10.532, 8.662, 7.908], [2.505, 9.799, 9.58], [1.881, 3.831, 6.388], [3.709, 9.555, 1.208], [10.799, 0.622, 7.849], [3.021, 1.742, 7.787], [5.144, 1.903, 5.782], [6.957, 6.077, 8.533], [3.768, 1.684, 10.742], [8.398, 8.364, 3.76], [2.97, 4.032, 0.637], [4.164, 0.841, 3.116], [4.714, 7.868, 7.794], [2.106, 7.276, 7.195], [0.89, 1.262, 4.3], [8.827, 3.199, 1.952], [7.523, 9.458, 1.385], [8.088, 9.608, 8.998], [2.514, 8.972, 4.354], [9.259, 5.862, 6.101], [3.008, 3.313, 3.412], [6.519, 1.183, 1.314], [10.675, 9.586, 10.487], [2.446, 10.228, 6.66], [10.137, 3.222, 7.423], [8.862, 1.1, 10.411], [10.128, 10.06, 5.402], [10.59, 6.087, 8.441], [0.12, 5.212, 0.069], [8.786, 5.841, 2.564], [7.236, 3.656, 6.399], [5.828, 8.352, 10.26], [0.718, 8.801, 2.306], [9.453, 0.272, 2.463], [8.053, 0.855, 7.284], [8.743, 2.313, 4.7], [4.929, 9.502, 5.562], [6.671, 6.763, 5.199], [1.643, 0.634, 1.294], [5.27, 0.021, 8.236], [3.575, 6.213, 9.834], [5.526, 8.708, 3.066], [0.921, 2.83, 9.483], [5.276, 3.704, 8.851]], "Sn": [[9.201, 10.028, 7.147], [10.114, 1.982, 3.268], [7.172, 1.673, 5.713], [1.655, 7.382, 3.506], [1.672, 9.572, 0.67], [2.194, 5.851, 0.438], [6.654, 8.75, 4.785], [8.764, 10.013, 0.01], [1.12, 2.353, 7.502], [5.028, 8.006, 1.259], [7.719, 2.536, 0.42], [1.844, 2.383, 0.317], [6.155, 9.121, 8.405], [10.341, 4.698, 1.961], [10.495, 7.557, 9.714]], "Zn": [[7.727, 6.682, 6.883], [8.123, 7.643, 1.925], [4.679, 0.569, 1.243], [3.878, 5.104, 3.09], [3.371, 8.454, 6.226], [4.92, 5.829, 8.421], [3.022, 7.865, 8.933], [4.288, 3.143, 7.265], [9.996, 9.499, 3.522], [2.32, 1.471, 3.063], [9.167, 6.621, 4.355], [9.305, 3.949, 5.778], [4.099, 9.872, 3.724], [3.697, 0.499, 9.217], [7.133, 6.734, 10.3], [10.294, 4.351, 9.21], [9.204, 1.844, 8.582], [1.195, 10.355, 5.201], [7.446, 0.115, 2.66], [7.105, 4.054, 8.332], [1.216, 9.988, 8.143], [4.695, 3.543, 10.644], [4.729, 2.541, 3.932], [0.135, 6.957, 6.674], [5.984, 4.98, 5.408], [1.589, 4.062, 4.472], [6.952, 4.903, 2.292], [4.21, 0.292, 6.528], [2.73, 5.631, 6.445]]}}, "run_times": ["r²SCAN response to a field in our DFT code, 4 runs (98 to 103 atoms): 27 to 45 s each on one H100."]}